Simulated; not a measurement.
{"formula": "Co5Si3", "space_group": "P6_3/mcm", "property": "phonon-limited electrical resistivity", "method": {"name": "An attempt at harmonic phonons and their coupling to each spin's electrons by linear response in PBEsol, without spin–orbit coupling, and then at the Boltzmann equation with the spins held as they came out, whose result our own script scales to the converged plasma energies", "program": "dft"}, "notes": ["Magnons and disorder of the spins are left out. They add to the resistivity and mix the two spins' currents, the more so the nearer the ordering temperature is, which isn't calculated here.", "These numbers are for spins that are held in order, which can itself make directions differ. If the real crystal orders only below 300 K, or not at all, then at 300 K its current isn't polarised, and any disordered moments may scatter more than the phonons do.", "It's in PBEsol since we don't run r²SCAN's linear response on magnets.", "The remaining notes are on the crystal's structure and ground state.", "r²SCAN puts the magnetic metals Cr, Fe and Co too low in energy beside many of their compounds, so one that has been made can seem unstable, most of all where that element is among its competing phases.", "r²SCAN can give a metal moments that are too large, or that the real one lacks, and can choose the wrong order."], "caution": "Some of these results are doubtful; see the notes after them.", "structure": {"cell": {"a": 6.606, "c": 4.627}, "sites": [["Co", "4d", "1/3", "2/3", 0], ["Co", "6g", 0.2548, 0, 0.25], ["Si", "6g", 0.6092, 0, 0.25]], "relaxed_in": "r²SCAN", "starting_structure": "a calculated one from the Alexandria database"}, "values": {"resistivity_300K_microohm_cm": null}, "ground_state": {"method": "r²SCAN", "program": "dft", "energy_above_hull_meV_per_atom": 47, "magnetic_order": "ferromagnetic"}, "notes_on_the_results": {"notes": ["No value is given. PBEsol loses or turns 45% of its moments, so the response would be of another state than the ground state's. Either state may be the real one.", "The run's numbers follow all the same. They may be far off.", "The DFT code relaxed the crystal again in PBEsol, starting from the ground state's magnetic order, where its volume is 2.2% smaller and its cell's proportions change by 2%. The moments within its atoms' spheres are 46% below the ground state's, and its net moment is 2.66 μB per formula unit, against the ground state's 4.71. Linear response gave its harmonic phonons and their coupling to each spin's electrons, on a mesh that stands for a supercell 13 Å wide.", "With the spins held as they came out, the Boltzmann equation gives a perfect crystal 52.7 μΩ cm from phonons at 300 K, as the inverse of its mean conductivity. It is 65.1 in the plane of a and b, and 38.2 along c. The mean free path, weighted by the current, is 6.41 nm.", "Carriers, in PBEsol: those of the majority spin have a plasma energy of 2.24 eV and 0.22 states per eV per atom, with λ = 0.24 and λ_tr = 0.26. Those of the minority have a plasma energy of 1.32 eV and 1.14 states per eV per atom, with λ = 1.18 and λ_tr = 1.24. λ_tr counts each collision by how much it turns the current.", "By Ziman's formula, each spin's conductivity goes as its plasma energy squared over λ_tr. If only phonons scatter, and no collision flips a spin, the current's spin polarisation is then +86%.", "By Drude's formula, the resistivity is scaled from the plasma energies on the Fermi surface's mesh to the converged ones. On half as many points along each axis of that mesh, it differs by up to 4%. For any spin that carries much of the current, the full mesh's density of states is within 3% of the converged one. The phonons' own mesh wasn't refined. At q = (0, 0, 0.5) and q = (0.5, 0, 0.5) in the reciprocal axes of the cell that is given, where a distortion would double the primitive cell, the phonons are merely interpolated, so an instability there could be missed.", "The remaining notes are on the crystal's structure and ground state.", "Another structure of this formula, one built by analogy in space group Pbam, lies 41 meV per atom below the crystal."], "on_the_method": {"known_error": "It leaves out magnons and disorder of the spins, and in our tests it gave 0.24 to 0.79 times the measured resistivities of seven magnets that are ordered at 300 K, and Fe's current a polarisation of 21%, against 77% measured in a film (arXiv:2412.20531). Those runs had passed the checks that this one failed."}}, "run_times": {"this_property": ["PBEsol single point, 2 runs (16 atoms, spin-polarised): 9 s (80 k-points) and 18 s (704 k-points) on 4 vCPUs.", "PBEsol relaxation (16 atoms, 288 k-points, spin-polarised, 7 steps): 26 s on 16 vCPUs (Intel Xeon).", "PBEsol DFPT electron–phonon coupling with its ground state and Boltzmann resistivity (16 atoms, 324 k-points, 12-point q-mesh, 6,144-point fine k- and q-mesh, spin-polarised): 1.8 h on 60 vCPUs (Intel Xeon).", "Together these used 109 vCPU-hours."]}}